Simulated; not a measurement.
{"formula": "ScOsO4", "space_group": "P2_1/c", "property": "magnetic ordering temperature, exchange couplings and magnons", "method": {"name": "r²SCAN linear response, with a classical Monte Carlo", "program": "The DFT code and UppASD 6.0.2", "known_error": "On insulators it came within a fifth of the measured ordering temperature for 10 of 16 in our first test, but within a quarter for only 3 of 11 in a second, where it gave 0.5 to 5 times the measured one."}, "notes": ["The spins are turned slightly, with all the electrons free to relax, and the energy is mapped on E = −Σ J e·e over pairs of unit vectors, so a positive J favours parallel spins.", "The magnons are from linear spin-wave theory without anisotropy.", "The response is on a k-mesh of 108 points, with 252 empty bands and a smearing of 0.05 eV.", "Moments on 4d and 5d elements, here Os, often shrink when they're turned far, which this model leaves out. Of the insulators on which we first tested this response against measurement, only one had such spins.", "The Curie–Weiss temperature is much rougher than an ordering temperature, and can have the wrong sign where couplings compete.", "A coupling's neighbours are the number of such pairs that an atom of its first site has, on average.", "With the same couplings, quantum spins S would have mean-field and Curie–Weiss temperatures (S + 1)/S times as large as these classical ones.", "An element's sites are numbered as they come in the structure.", "The values leave out spin–orbit coupling.", "The remaining notes are on the crystal's structure and ground state.", "With spin–orbit coupling a gap in r²SCAN is usually too narrow, so it needn't be nearer the real one than the gap without.", "The magnetic orders were compared without spin–orbit coupling, which is strong on Os, and can change which is lowest.", "r²SCAN can choose the wrong magnetic order, or give one to a crystal that really has none."], "caution": "The crystal's structure or ground state is in some doubt; see the notes after the results.", "values": {"neel_temperature_K": 342, "mean_field_temperature_K": 483, "curie_weiss_temperature_K": -434, "model_keeps_the_order": true, "magnon_bandwidth_meV": 113, "fastest_magnon_speed_km_per_s": 48, "slowest_magnon_speed_km_per_s": 24, "mean_spins_with_what_they_induce_μB": {"Os": 2.51}, "chief_couplings": [{"pair": "Os–Os", "distance_Å": 3.64, "neighbours": 4, "spins": "opposed", "J_meV": -25.3}, {"pair": "Os–Os", "distance_Å": 5.67, "neighbours": 2, "spins": "opposed", "J_meV": -2.9}, {"pair": "Os–Os", "distance_Å": 5.78, "neighbours": 4, "spins": "parallel", "J_meV": -0.9}, {"pair": "Os–Os", "distance_Å": 6.27, "neighbours": 2, "spins": "opposed", "J_meV": -3.6}, {"pair": "Os–Os", "distance_Å": 7.28, "neighbours": 4, "spins": "parallel", "J_meV": 3.0}]}, "structure": {"cell": {"a": 5.67, "b": 4.68, "c": 5.578, "beta": 112.22}, "sites": [["Sc", "2a", 0, 0, 0], ["Os", "2d", 0.5, 0, 0.5], ["O", "4e", 0.1689, 0.179, 0.3668], ["O", "4e", 0.3644, 0.7102, 0.6704]], "relaxed_in": "r²SCAN", "starting_structure": "a calculated one from the Alexandria database"}, "ground_state": {"method": "r²SCAN", "program": "dft", "energy_above_hull_meV_per_atom": 0, "magnetic_order": "antiferromagnetic"}, "notes_on_the_results": {"notes": ["In this calculation it is an insulator. The moment on O1 (0.16 μB) counts as induced, and not as a spin.", "All of one atom's couplings add up to: Os +125 meV. In such a sum each counts as positive where it favours this order. The model fades them out between 7 and 14 Å, and each sum is of the faded ones, though the chief couplings are given whole. In the model, parallel spins lie 119 meV per spin above this order, with the structure held.", "In the model this order is stable against every small turn, so no spiral, canting or other order lies lower.", "The remaining notes are on the crystal's structure and ground state.", "Without a U, the gap in r²SCAN of a compound with moments on an open d shell can be several times too narrow."]}, "run_times": {"this_property": ["r²SCAN single point (24 atoms, 60 k-points, spin-polarised, light settings): 15 s on 16 vCPUs (Intel Xeon).", "r²SCAN single point with exchange couplings (24 atoms, 108 k-points, spin-polarised): 13 min on 16 vCPUs (Intel Xeon).", "UppASD, classical Heisenberg Monte Carlo temperature scan with the model's ground state and spin waves (4 spins and 316 couplings per cell, supercells of some thousands of spins): 27 s on 16 vCPUs (AMD EPYC).", "Together these used 3.6 vCPU-hours."]}}